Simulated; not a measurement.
{"material": "amorphous SiO₂/largely crystalline HfO₂ with an oxide layer of 75% Tm and 25% Po", "family": "dipole layers between amorphous silica and largely crystalline hafnia", "design": {"dopant": "Po", "codopant": "Tm", "share": 75}, "added_cations_1e14_per_cm2": {"Po": 1.81, "Tm": 5.44}, "method": "Learned potentials made this structure. NEP89 quenched the two films, and PET-MAD relaxed them, and then, with every mass set to 25 u, melted the middle of the stack at 5000 K, held it at 3200 K for 4.5 ps, cooled it to 1400 K in 9 ps and then to 100 K, and relaxed it. r²SCAN in our DFT code at 500 eV (PAW, Γ point, dipole correction) then relaxed it for up to 12 steps, towards 0.12 eV/Å. Atoms tagged 0 stayed where the potentials put them, and those tagged 2 moved as one body. The undoped stacks' and crystalline oxides' values were calculated beforehand in our DFT code, with the same PAW files. A threshold shift is the vacuum step of a blank, which is the same stack with a layer of HfO₂, less this stack's. The learned potential is poor for open 4f shells, so it melted Lu in place of Tm, and only the DFT relaxation tells the two apart. There Tm is trivalent, with its 4f electrons held in the core, so their levels are left out of the gap.", "check_against_measurements": "This method missed its check: for six elements, differences between mean shifts were 0.32 V off, where 0.25 was allowed and predicting no change gives 0.44. That supports a large change's direction, and not its size. The other quantities are unchecked. No measured shift was compared for Po. No measured shift was compared for Tm.", "limits": "There is no silicon channel, gate metal or fixed charge, and the layer was put at the interface by hand. The potentials have no explicit long-range electrostatics. PET-MAD's energies favour large dipoles more than r²SCAN's do, so it probably exaggerates differences between layers. The slab's free faces can set its gap. The melt's height is fixed by an assumed volume for each oxide, which the added thickness mostly repeats.", "note": "This is one small glass. Its step scatters from glass to glass by 0.6 to 1.2 V, depending on the layer, so only the mean of many is a prediction. A state's shares are as our DFT code divides it among the atoms, and another division would give other shares.", "caution": "Some of these results are doubtful; see the notes after them.", "zero_of_the_shifts": "The blank only adds HfO₂ to HfO₂, which should shift nothing, yet its vacuum step lies 0.26 ± 0.05 V from that of the stack with no layer, for an unknown cause. So the zero of these shifts is unsure by about that much, and those from the blank were mostly more negative than the measured ones.", "threshold_shift_of_all_cells_V": {"mean": -0.529, "standard_error": 0.073, "cells": 125, "mean_from_the_stack_with_no_layer": -0.262}, "r2SCAN": {"vacuum_step_hafnia_less_silica_eV": -1.786, "slab_gap_eV": 2.144, "highest_filled_state_shares": {"O": 0.94, "Si": 0.02, "Hf": 0.0, "Tm": 0.04, "Po": 0.0}, "lowest_empty_state_shares": {"O": 0.46, "Si": 0.04, "Hf": 0.0, "Tm": 0.0, "Po": 0.49}, "threshold_shift_V": 1.239, "largest_force_left_eV_per_angstrom": 0.091, "dopants": {"Po": {"effective_coordination_number": 2.94, "oxygen_bond_angstrom": 2.02, "share_of_its_oxygens_on_Si": 0.5, "share_of_its_oxygens_on_Hf": 0.33}, "Tm": {"effective_coordination_number": 4.84, "oxygen_bond_angstrom": 2.18, "share_of_its_oxygens_on_Si": 0.5, "share_of_its_oxygens_on_Hf": 0.54}}, "Si_O_Si_bridges": 40, "oxygens_on_one_Si": 16, "O_O_bonds": 0}, "structure_from_the_learned_potentials": {"cell_angstrom": [10.5, 10.5, 29.0], "elements": "O O Si Si O O O O O Si O O O Si Si Si O O Si O Si O O Si O Si O Si O O O O O O O Si Si O Si O Si Si Si O O O Si Si O Si O O O O Si O O Si O O O O O O Si O O O O O Si O Hf O O O O Hf Hf Hf O O O O O Hf O Hf O Hf O O O O Hf Hf O O Hf O O O Hf Hf Hf O O O O Hf O O Hf O O Hf Hf O O O O O O O O Hf O Hf O O O O Hf O O O Hf Hf O Hf O O Hf O Tm O O O Tm O Tm O O O O O O Tm O Tm O Po Po Tm O", "tags": "010111000101001111101011001110110110000000100001010000011011101101010011221212221111212121112222121211121222112221121122122111121112122122211212111111111111111111111", "positions_angstrom": [[4.548, 9.423, 6.176], [9.89, 3.711, 9.172], [1.286, 8.733, 8.786], [1.893, 9.246, 11.723], [2.613, 4.571, 15.494], [3.636, 1.85, 10.669], [8.358, 1.677, 8.347], [8.595, 7.397, 7.64], [8.01, 4.345, 7.452], [3.956, 5.221, 9.724], [7.079, 8.586, 5.687], [9.201, 10.014, 12.426], [4.397, 6.359, 8.564], [4.321, 5.8, 7.067], [5.887, 9.206, 12.576], [3.85, 0.989, 12.081], [9.068, 8.721, 9.97], [2.38, 4.614, 9.608], [8.622, 5.871, 11.528], [0.946, 1.65, 8.329], [9.352, 7.382, 9.088], [2.76, 8.645, 8.098], [5.984, 1.449, 9.596], [10.393, 4.415, 13.4], [8.089, 6.135, 5.461], [7.242, 4.876, 6.107], [9.891, 4.88, 11.925], [4.645, 2.352, 9.516], [3.678, 9.864, 14.488], [6.336, 0.711, 5.205], [4.093, 2.109, 13.186], [2.394, 0.255, 12.192], [6.229, 2.314, 7.244], [1.101, 8.693, 12.979], [3.533, 3.785, 20.624], [0.662, 1.818, 6.718], [0.393, 9.435, 6.111], [3.767, 2.085, 8.179], [6.037, 2.273, 5.646], [2.039, 2.406, 6.142], [8.977, 3.139, 7.916], [6.831, 1.205, 8.245], [2.207, 5.934, 14.683], [0.237, 0.528, 5.812], [6.647, 10.227, 7.624], [4.456, 2.57, 5.506], [3.451, 2.866, 6.761], [8.63, 8.827, 11.552], [1.895, 8.942, 5.669], [0.162, 1.451, 16.308], [9.952, 2.892, 6.633], [6.951, 3.549, 5.135], [3.434, 4.455, 7.043], [9.718, 8.455, 5.518], [8.378, 7.651, 6.053], [4.949, 3.934, 9.603], [0.743, 5.669, 14.031], [3.227, 8.516, 6.524], [7.502, 1.973, 13.21], [8.745, 6.13, 9.916], [7.017, 8.994, 11.467], [3.613, 6.975, 6.197], [4.198, 5.847, 11.163], [1.245, 0.989, 15.181], [6.135, 9.835, 6.126], [7.304, 5.165, 12.053], [0.512, 7.299, 8.962], [2.326, 2.024, 18.772], [0.296, 9.447, 7.724], [5.799, 5.492, 6.501], [3.892, 7.015, 12.235], [1.314, 9.5, 10.211], [1.302, 0.123, 22.335], [5.137, 8.877, 21.856], [9.821, 9.311, 15.276], [10.434, 0.127, 23.808], [6.158, 7.134, 20.207], [9.139, 1.873, 23.436], [1.302, 7.123, 22.334], [9.139, 8.872, 23.438], [8.92, 0.162, 19.645], [2.932, 9.371, 17.078], [6.712, 3.614, 15.83], [3.67, 2.305, 16.219], [5.182, 7.126, 23.814], [6.629, 7.145, 17.393], [7.994, 0.123, 23.864], [4.29, 5.463, 19.646], [2.414, 1.873, 22.052], [8.524, 5.28, 19.87], [6.305, 0.571, 16.38], [7.192, 3.631, 20.323], [10.435, 7.126, 23.809], [7.994, 3.624, 23.862], [3.886, 8.872, 23.439], [6.551, 7.123, 22.34], [3.45, 7.354, 19.697], [10.387, 5.379, 21.851], [2.092, 0.008, 18.414], [7.662, 1.874, 22.052], [7.901, 2.104, 18.145], [8.09, 5.399, 17.982], [8.667, 2.183, 19.991], [1.302, 3.623, 22.335], [4.065, 2.05, 19.903], [7.993, 7.122, 23.865], [5.182, 0.125, 23.813], [7.663, 5.374, 22.051], [9.788, 3.74, 19.636], [5.517, 2.439, 16.906], [7.665, 8.873, 22.052], [5.183, 3.625, 23.814], [3.886, 5.373, 23.44], [7.813, 6.918, 15.751], [4.43, 3.561, 18.332], [3.887, 1.872, 23.441], [7.101, 0.068, 18.355], [9.216, 7.11, 20.119], [10.388, 8.878, 21.852], [5.136, 5.378, 21.857], [3.485, 10.469, 19.964], [10.434, 3.625, 23.807], [2.742, 3.624, 23.862], [5.371, 7.596, 15.928], [1.993, 7.221, 15.66], [2.511, 3.619, 17.432], [0.58, 3.009, 16.77], [6.551, 0.122, 22.341], [6.392, 10.313, 20.262], [9.172, 1.618, 15.743], [4.964, 10.362, 11.916], [2.742, 0.123, 23.863], [4.879, 8.802, 19.852], [10.387, 1.878, 21.85], [2.415, 8.874, 22.048], [1.183, 8.983, 19.293], [9.138, 5.373, 23.437], [6.55, 3.624, 22.34], [5.136, 1.879, 21.856], [5.085, 9.484, 15.715], [8.053, 8.769, 17.943], [2.741, 7.123, 23.862], [9.658, 8.736, 19.18], [2.414, 5.374, 22.05], [1.708, 9.404, 14.831], [5.588, 9.052, 17.997], [2.449, 5.335, 18.413], [0.904, 3.2, 13.17], [2.493, 2.547, 14.374], [5.193, 7.759, 12.784], [2.101, 7.392, 17.876], [3.043, 8.124, 11.432], [5.313, 5.87, 18.047], [3.239, 6.244, 13.497], [9.129, 4.251, 14.453], [0.312, 0.446, 17.569], [10.441, 7.548, 17.553], [8.295, 0.359, 14.111], [5.439, 1.359, 18.62], [7.1, 3.823, 13.641], [8.916, 7.335, 12.224], [9.736, 7.348, 15.563], [1.123, 2.98, 9.918], [8.688, 3.653, 16.622], [6.447, 9.635, 14.059]]}, "structure_after_r2SCAN": {"cell_angstrom": [10.5, 10.5, 29.0], "elements": "O O Si Si O O O O O Si O O O Si Si Si O O Si O Si O O Si O Si O Si O O O O O O O Si Si O Si O Si Si Si O O O Si Si O Si O O O O Si O O Si O O O O O O Si O O O O O Si O Hf O O O O Hf Hf Hf O O O O O Hf O Hf O Hf O O O O Hf Hf O O Hf O O O Hf Hf Hf O O O O Hf O O Hf O O Hf Hf O O O O O O O O Hf O Hf O O O O Hf O O O Hf Hf O Hf O O Hf O Tm O O O Tm O Tm O O O O O O Tm O Tm O Po Po Tm O", "tags": "010111000101001111101011001110110110000000100001010000011011101101010011221212221111212121112222121211121222112221121122122111121112122122211212111111111111111111111", "positions_angstrom": [[4.548, 9.423, 6.176], [9.894, 3.716, 9.167], [1.286, 8.733, 8.786], [1.849, 9.306, 11.694], [2.506, 4.6, 15.416], [3.616, 1.886, 10.653], [8.358, 1.677, 8.347], [8.595, 7.397, 7.64], [8.01, 4.345, 7.452], [3.917, 5.216, 9.707], [7.079, 8.586, 5.687], [9.137, 10.053, 12.38], [4.397, 6.359, 8.564], [4.321, 5.8, 7.067], [5.824, 9.215, 12.531], [3.817, 1.019, 12.054], [9.047, 8.728, 9.957], [2.36, 4.549, 9.579], [8.561, 5.896, 11.497], [0.946, 1.65, 8.329], [9.349, 7.388, 9.086], [2.76, 8.645, 8.098], [5.979, 1.463, 9.591], [10.284, 4.441, 13.383], [8.089, 6.135, 5.461], [7.242, 4.876, 6.107], [9.8, 4.879, 11.898], [4.642, 2.366, 9.511], [3.527, 10.022, 14.457], [6.336, 0.711, 5.205], [4.081, 2.152, 13.148], [2.333, 0.334, 12.145], [6.229, 2.314, 7.244], [1.051, 8.745, 12.94], [3.366, 3.88, 20.569], [0.662, 1.818, 6.718], [0.393, 9.435, 6.111], [3.767, 2.085, 8.179], [6.037, 2.273, 5.646], [2.039, 2.406, 6.142], [8.977, 3.139, 7.916], [6.831, 1.205, 8.245], [2.092, 5.974, 14.636], [0.237, 0.528, 5.812], [6.647, 10.227, 7.624], [4.456, 2.57, 5.506], [3.451, 2.866, 6.761], [8.589, 8.84, 11.53], [1.895, 8.942, 5.669], [0.021, 1.522, 16.274], [9.952, 2.892, 6.633], [6.951, 3.549, 5.135], [3.434, 4.455, 7.043], [9.718, 8.455, 5.518], [8.378, 7.651, 6.053], [4.942, 3.95, 9.603], [0.627, 5.714, 13.99], [3.227, 8.516, 6.524], [7.445, 2.016, 13.13], [8.724, 6.138, 9.892], [6.97, 8.99, 11.442], [3.613, 6.975, 6.197], [4.085, 5.853, 11.153], [1.086, 1.024, 15.152], [6.135, 9.835, 6.126], [7.217, 5.223, 11.993], [0.512, 7.299, 8.962], [2.177, 2.115, 18.718], [0.296, 9.447, 7.724], [5.799, 5.492, 6.501], [3.806, 7.052, 12.196], [1.284, 9.551, 10.178], [1.153, 0.254, 22.268], [4.988, 9.009, 21.789], [9.728, 9.317, 15.21], [10.285, 0.258, 23.741], [6.069, 7.29, 20.156], [8.99, 2.004, 23.368], [1.152, 7.255, 22.267], [8.99, 9.003, 23.371], [8.763, 0.295, 19.568], [2.759, 9.448, 17.032], [6.597, 3.684, 15.769], [3.542, 2.356, 16.188], [5.033, 7.258, 23.747], [6.464, 7.272, 17.3], [7.845, 0.254, 23.796], [4.106, 5.532, 19.564], [2.265, 2.005, 21.984], [8.312, 5.43, 19.772], [6.169, 0.68, 16.311], [7.005, 3.768, 20.248], [10.286, 7.257, 23.742], [7.845, 3.755, 23.795], [3.737, 9.003, 23.372], [6.402, 7.255, 22.273], [3.314, 7.45, 19.635], [10.238, 5.51, 21.784], [1.946, 0.091, 18.38], [7.513, 2.005, 21.985], [7.692, 2.228, 18.086], [7.949, 5.551, 17.871], [8.48, 2.315, 19.922], [1.153, 3.755, 22.267], [3.911, 2.138, 19.852], [7.844, 7.254, 23.798], [5.033, 0.256, 23.746], [7.514, 5.506, 21.984], [9.569, 3.881, 19.524], [5.39, 2.54, 16.867], [7.516, 9.004, 21.985], [5.034, 3.756, 23.747], [3.737, 5.504, 23.373], [7.63, 7.145, 15.64], [4.281, 3.664, 18.285], [3.738, 2.003, 23.374], [6.943, 0.174, 18.292], [9.069, 7.227, 20.053], [10.238, 9.009, 21.784], [4.987, 5.509, 21.79], [3.332, 10.561, 19.92], [10.285, 3.756, 23.74], [2.592, 3.755, 23.795], [5.145, 7.697, 15.877], [1.861, 7.243, 15.63], [2.37, 3.687, 17.366], [0.444, 3.08, 16.709], [6.402, 0.254, 22.274], [6.243, 10.447, 20.203], [9.026, 1.68, 15.725], [4.898, 10.365, 11.87], [2.593, 0.254, 23.796], [4.744, 8.893, 19.794], [10.238, 2.009, 21.782], [2.266, 9.005, 21.981], [1.034, 9.07, 19.255], [8.989, 5.504, 23.369], [6.401, 3.755, 22.273], [4.986, 2.01, 21.789], [4.946, 9.597, 15.654], [7.894, 8.877, 17.892], [2.592, 7.254, 23.794], [9.504, 8.856, 19.12], [2.265, 5.505, 21.983], [1.572, 9.423, 14.837], [5.437, 9.162, 17.93], [2.297, 5.408, 18.345], [0.795, 3.22, 13.172], [2.416, 2.504, 14.325], [5.117, 7.778, 12.749], [1.948, 7.476, 17.837], [2.99, 8.178, 11.388], [5.194, 5.975, 18.02], [3.126, 6.31, 13.46], [9.009, 4.312, 14.421], [0.164, 0.529, 17.542], [10.289, 7.65, 17.496], [8.208, 0.398, 14.076], [5.248, 1.427, 18.543], [6.957, 3.856, 13.574], [8.868, 7.352, 12.207], [9.572, 7.381, 15.53], [1.085, 2.958, 9.916], [8.559, 3.732, 16.582], [6.338, 9.684, 14.015]]}, "notes_on_the_results": {"known_limit": "Where our DFT code holds a lanthanide's 4f shell in the core, it uses pslibrary's PAW files with an added f projector. That projector was set by agreement with VASP, so a repeat in VASP isn't wholly independent. "}, "run_times": ["melt and quench of 2 cells with the learned potential PET-MAD, 64 runs (165 atoms): 2,279 to 7,648 s each on 4 vCPUs (AMD EPYC, Intel Xeon).", "r²SCAN relaxation in our DFT code, 127 runs (165 atoms): 363 to 1,879 s each on 16 vCPUs (AMD EPYC, Intel Xeon).", "HSE06 single point in our DFT code, 4 runs (165 atoms): 775 to 1,304 s each on 16 vCPUs (AMD EPYC, Intel Xeon)."]}